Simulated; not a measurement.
{"formula": "CaSc2Ru", "space_group": "P4/mmm", "property": "plasma frequency and Fermi velocity", "method": {"name": "r²SCAN", "program": "The DFT code and BoltzTraP2 26.3.1", "known_error": "In our tests on 28 metals, its plasma frequencies missed the measured ones by 13% in the median and were mostly too high, most of all in the magnets Fe and FeSn, at 1.7 and 2.6 times the measured."}, "notes": ["BoltzTraP2 interpolated the bands from 3465 irreducible k-points. The sums over the Fermi surface are at 300 K, without spin–orbit coupling. The plasma frequency is Drude's, unscreened. All electrons are taken to have one mean free path λ, which isn't calculated. Correlations that make electrons heavier are left out."], "structure": {"cell": {"a": 3.265, "c": 9.037}, "sites": [["Ca", "1a", 0, 0, 0], ["Sc", "2h", 0.5, 0.5, 0.3331], ["Ru", "1b", 0, 0, 0.5]], "relaxed_in": "r²SCAN", "starting_structure": "a calculated one from the Alexandria database"}, "values": {"plasma_frequency_eV": 3.28, "rms_fermi_velocity_1e5_m_per_s": 4.43, "resistivity_times_mean_free_path_1e-16_ohm_m2": 21.5, "lowest_plasma_frequency_eV": 2.79, "highest_plasma_frequency_eV": 4.08, "resistivity_times_mean_free_path_along_best_axis_1e-16_ohm_m2": 15.1, "resistivity_times_mean_free_path_along_worst_axis_1e-16_ohm_m2": 27.3}, "ground_state": {"method": "r²SCAN", "program": "dft", "energy_above_hull_meV_per_atom": 84, "magnetic_order": "none"}, "notes_on_the_results": {"notes": ["The plasma frequency is 2.79 eV in the ab plane and 4.08 along c, with a root mean square of 3.28. On their own k-mesh, these sums have 0.50 states per eV and atom at the Fermi level.", "The resistivity times λ is 27.3 × 10⁻¹⁶ Ω m² in the ab plane and 15.1 along c, with a harmonic mean of 21.5."]}, "run_times": {"this_property": ["r²SCAN single point with band energies, 7 runs (4 atoms, 432 k-points): from 6 s (bands at 192 k-points) to 30 s (bands at 320 k-points) on 4 vCPUs, summing to 2.3 min.", "r²SCAN single point with band energies, 3 runs (4 atoms, 432 k-points): from 10 s (bands at 1,245 k-points) to 22 s (bands at 1,733 k-points) on 16 vCPUs (Intel Xeon), summing to 43 s.", "BoltzTraP2, band interpolation and Boltzmann transport, 4 runs (4 atoms, 5 bands): from 5 s (90 irreducible k-points) to 15 s (1,245 irreducible k-points) on 4 vCPUs (AMD EPYC), summing to 32 s.", "BoltzTraP2, band interpolation and Boltzmann transport (4 atoms, 5 bands, 3,465 irreducible k-points): 55 s on 32 vCPUs (AMD EPYC).", "Together these used 52 vCPU-minutes."]}}